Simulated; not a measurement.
{"material": "amorphous Si₆₇La₃₃ oxide", "family": "silicate, aluminate and oxynitride glasses", "design": {"Al": 0, "Mg": 0, "Sr": 0, "La": 33, "Y": 0, "Sc": 0, "Ta": 0, "Ti": 0, "nitrogen": 0}, "nominal_atomic_percent": {"Si": 23.63, "La": 11.64, "O": 64.73}, "method": "A learned potential (a NEP fitted to r²SCAN) cooled 16 melts of about 398 atoms from 3870 K at 7 K/ps in LAMMPS. Anions were kept from pairing in the melts, and any percentage of N in the name is of the anions. The densities and neighbours are the potential's, at 300 K, over the 16 that stayed amorphous. The mean coordination counts the anions around a cation, which lie within 3.2 Å of La and 2.1 Å of Si. The neighbours are counted in the same way. The rest are means over small cells, which the potential quenched faster. r²SCAN in the DFT code relaxed the atoms without spin, in a cell whose volume the potential had set, and HSE06 was run on the result. A gap lies between a cell's highest filled and lowest empty levels at Γ, so tail and defect states count. The formation energy is from the elements' crystals and O₂ and N₂ molecules, with no correction. The quench is many orders of magnitude faster than any real melt's, and the glass has no hydrogen or pores, so a deposited film may be denser or lighter. This composition may crystallise or unmix when it is really melted.", "check_against_measurements": {"summary": "This method's density was compared with 56 measurements on bulk silicate, aluminate and oxynitride glasses, of which 23 were new after the potential's last refit. It was 4% low on average and 11% low at worst, in the only glass with Ta, and a change between two glasses was off by 3.7% (root mean square). Only one glass had Ti, and every one with nitrogen also had Mg, Sr, Sc, Y or La. The number density is the same quantity over the known mean mass, so it has the same errors. No deposited film was compared, and nor was any gap, formation energy or coordination number.", "properties": {"density": {"bar": "met", "least_change_taken_as_resolved": "8%"}, "number density": {"bar": "met", "least_change_taken_as_resolved": "8%"}}}, "density_g_per_cm3": {"mean": 3.705, "standard_error": 0.01}, "atoms_per_nm3": {"mean": 67.283, "standard_error": 0.151}, "mean_coordination": {"mean": 4.992, "standard_error": 0.01}, "formation_energy_ev_per_atom": {"mean": -3.189, "standard_error": 0.013}, "r2scan_gap_ev": {"mean": 4.544, "standard_error": 0.033}, "hse06_gap_ev": {"mean": 5.768, "standard_error": 0.045}, "each_glass_density_g_per_cm3": [3.717, 3.727, 3.64, 3.647, 3.709, 3.778, 3.738, 3.699, 3.691, 3.741, 3.728, 3.727, 3.661, 3.666, 3.675, 3.742], "neighbours": {"La": {"O": {"number": 7.003, "distance_angstrom": 2.565}}, "Si": {"O": {"number": 4.001, "distance_angstrom": 1.632}}}, "small_cells": {"asked": 6, "relaxed": 6, "with_hse06": 6, "whose_relaxation_ended_early": 0, "with_crystalline_order": 0}, "run_times": ["a learned potential's quench at 7 K/ps in LAMMPS, 4 melts to a run, 4 runs (397 atoms): 2,591 to 4,002 s each on 4 vCPUs (AMD EPYC, Intel Xeon).", "a learned potential's quench of 6 small cells in LAMMPS (82 atoms): 141 s on 4 vCPUs (AMD EPYC).", "r²SCAN relaxation, 6 runs (77 to 82 atoms): 22 to 54 s each on 16 vCPUs (AMD EPYC, Intel Xeon).", "r²SCAN single point, 6 runs (77 to 82 atoms): 5 to 11 s each on 16 vCPUs (AMD EPYC, Intel Xeon).", "HSE06 single point, 6 runs (77 to 82 atoms): 12 to 20 s each on 16 vCPUs (AMD EPYC)."]}